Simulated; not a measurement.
{"formula": "DyCr2Ge2", "space_group": "I4/mmm", "property": "orbital make-up of the electronic states", "method": {"name": "r²SCAN, with Löwdin's projections of the states", "program": "our DFT code", "known_error": "In our tests on 61 crystals, our DFT code and VASP agreed within 0.05 eV on a centre and 1 point on a share nine times in ten, but another choice of orbitals often changes a share by 10 to 60% of itself, and typically moves a centre by 0.1 eV, or by 0.3 for an early metal's d and 0.7 for a metal's p."}, "notes": ["Our DFT code projects the states on free atoms' orbitals, made orthogonal by Löwdin's method, and our own script averages over energy, so counts and shares are approximate.", "A shell's centre is the mean energy of the middle 80% of its filled states, over all its element's atoms, and its marks are the means around their 10% and 90% points. Its count includes its share of the bonds, so a formally empty shell has one too.", "Energies are from the Fermi level, and states are counted down to −17 eV. A shell may have gaps between its marks, so its centre is a mean and needn't be a level. Weight in a distant band can pull a mark far out, and the centre too.", "Densities of states are of both spins, and are converged to about 5%, except beside narrow peaks and in dips. Those at the Fermi level are averaged over about 0.1 eV, so beside a steep edge they take in its tail.", "The rest of the states lies in shells that aren't named, such as most elements' outer s, or in no orbital, as between the atoms. Most metals' empty p shells aren't projected on, so their neighbours' counts and shares take in part of that weight.", "The d shell of Dy is wide enough to take in part of the neighbours' states, so its weight in the filled states and at the Fermi level can be too high.", "The remaining notes are on the crystal's structure and ground state.", "Dy is calculated as trivalent, with its 4f electrons held in the core, so their moment and levels are left out. Its PAW file is pslibrary's, regenerated with an added f projector that was set by agreement with VASP.", "r²SCAN can give a metal moments that are too large, or that the real one lacks, and can choose the wrong order.", "r²SCAN's large moments on Cr made several metals' volumes over 5% too large in our tests."], "values": {"filled_shells": {"Dy 5d": {"electrons_per_atom": 2.2, "centre_eV": -2.49, "lower_mark_eV": -7.9, "upper_mark_eV": -0.4}, "Cr 3d": {"electrons_per_atom": 5.0, "centre_eV": -2.01, "lower_mark_eV": -3.9, "upper_mark_eV": -0.8}, "Ge 4s": {"electrons_per_atom": 1.3, "centre_eV": -9.22, "lower_mark_eV": -10.8, "upper_mark_eV": -5.3}, "Ge 4p": {"electrons_per_atom": 3.1, "centre_eV": -3.12, "lower_mark_eV": -5.8, "upper_mark_eV": -1.1}}, "states_at_the_fermi_level_per_eV_per_atom": 0.41, "mean_states_per_eV_per_atom_in_ranges_from_the_fermi_level": {"−1.5 to 0 eV": 0.75, "−0.3 to 0 eV": 0.46, "0 to 0.3 eV": 0.28, "0 to 1.5 eV": 0.42}, "shares_at_the_fermi_level_percent": {"Cr 3d": 50, "Dy 5d": 21, "Ge 4p": 21, "Ge 4s": 2, "the rest": 6}, "states_at_the_fermi_level_per_eV_per_atom_of_its_element": {"Dy 5d": 0.43, "Cr 3d": 0.51, "Ge 4s": 0.02, "Ge 4p": 0.21}}, "structure": {"cell": {"a": 4.034, "c": 11.024}, "sites": [["Dy", "2a", 0, 0, 0], ["Cr", "4d", 0, 0.5, 0.25], ["Ge", "4e", 0, 0, 0.3882]], "relaxed_in": "r²SCAN", "starting_structure": "a calculated one from the Materials Project"}, "ground_state": {"method": "r²SCAN", "program": "our DFT code", "energy_above_hull_meV_per_atom": 0, "magnetic_order_without_4f_moments": "antiferromagnetic"}, "notes_on_the_results": {"notes": ["Within 1.5 eV of the Fermi level the density of states, per eV and atom and averaged over about 0.1 eV, is highest (1.52) at the lower end of that range. Within 1.5 eV of the Fermi level it is lowest (0.20) at +0.35 eV."]}, "run_times": {"this_property": ["Our DFT code, r²SCAN single point with density of states (5 atoms, 9×9×9 k-mesh, 17×17×17 k-mesh for the density of states, spin-polarised): 39 s on 16 vCPUs (AMD EPYC)."]}}